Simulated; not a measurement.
{"formula": "YTaO2(TeO3)2", "space_group": "Cmce", "property": "band gap under pressure", "method": {"name": "r²SCAN, from cells of slightly less and more volume with the shape and atoms relaxed, at 0 K", "program": "dft", "known_error": "In our tests of r²SCAN on nine mostly stiff crystals without moments, the gap's dE/d ln V was on average 1.0 eV from the measured one and its dE/dP 7 meV per GPa, though a soft crystal's error per GPa can be many times that."}, "notes": ["The slopes leave out spin–orbit coupling, which can change them.", "The remaining notes are on the crystal's structure and ground state.", "In a wide-gap oxide of Ti, V, Nb, Ta, Mo or W, the gap in r²SCAN is typically 0 to 15% below the measured edge of absorption, by our tests."], "caution": "Some of these results are doubtful; see the notes after them.", "structure": {"cell": {"a": 7.633, "b": 7.928, "c": 21.982}, "sites": [["Y", "8d", 0.2474, 0, 0], ["Ta", "8e", 0.25, 0.0085, 0.25], ["Te", "8f", 0, 0.1781, 0.131], ["Te", "8f", 0, 0.1912, 0.3935], ["O", "8e", 0.25, 0.275, 0.25], ["O", "8f", 0, 0.0185, 0.5645], ["O", "8f", 0, 0.0245, 0.2708], ["O", "8f", 0, 0.0706, 0.0558], ["O", "16g", 0.1852, 0.0375, 0.1607], ["O", "16g", 0.1898, 0.2433, 0.9431]], "relaxed_in": "r²SCAN", "starting_structure": "a guess, made by putting other elements into another crystal's structure, and relaxing or resizing it with learned potentials"}, "values": {"gap_slope_with_pressure_meV_per_GPa": 34.0, "gap_slope_with_log_volume_eV": -2.57, "least_direct_gap_slope_with_log_volume_eV": null, "hydrostatic_bulk_modulus_GPa": 75.6}, "ground_state": {"method": "r²SCAN", "program": "dft", "energy_above_hull_meV_per_atom": 0, "band_gap_eV": 3.24, "band_gap_with_spin_orbit_eV": 3.18, "magnetic_order": "none"}, "notes_on_the_results": {"notes": ["With 2% less and more volume (steps of 0.02 in ln V), and the shape and atoms relaxed, the pressure changes by +1.59 and −1.44 GPa, which is a bulk modulus of 75.6 GPa. Each 1% of volume changes a by 0.17%, b by 0.25% and c by 0.58%.", "The r²SCAN gap changes by +53 meV when squeezed and by −50 meV when stretched, so dE/d ln V is −2.57 eV and dE/dP is 34.0 meV per GPa.", "The least direct gap changes by −38 meV when squeezed and by +47 meV when stretched. Those make no single slope. The squeezed side alone gives a dE/d ln V of 1.89 eV and the stretched side 2.33, and neither counts as a result."]}, "run_times": {"this_property": ["r²SCAN relaxation in a fixed cell, 8 runs (48 atoms, 64 k-points): from 41 s to 2.2 min (both of those: 7 steps) on 16 vCPUs, summing to 9.9 min.", "r²SCAN single point with band energies, 3 runs (48 atoms, bands at 25 k-points): from 23 s (16 k-points) to 31 s (18 k-points) on 16 vCPUs (Intel Xeon), summing to 82 s.", "Together these used 3.0 vCPU-hours."]}}